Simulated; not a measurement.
{"formula": "Bi2MgMnS4Cl2", "space_group": "C2/m", "property": "orbital make-up of the electronic states", "method": {"name": "r²SCAN, with Löwdin's projections of the states", "program": "our DFT code", "known_error": "In our tests on 61 crystals, our DFT code and VASP agreed within 0.05 eV on a centre and 1 point on a share nine times in ten, but another choice of orbitals often changes a share by 10 to 60% of itself, and typically moves a centre by 0.1 eV, or by 0.3 for an early metal's d and 0.7 for a metal's p."}, "notes": ["Our DFT code projects the states on free atoms' orbitals, made orthogonal by Löwdin's method, and our own script averages over energy, so counts and shares are approximate.", "A shell's centre is the mean energy of the middle 80% of its filled states, over all its element's atoms, and its marks are the means around their 10% and 90% points. Its count includes its share of the bonds, so a formally empty shell has one too.", "The shares of the highest filled and the lowest empty state are means over any states that are degenerate with them. Those within 0.3 eV can differ, since a flatter band nearby can outweigh that state.", "The rest of the states lies in shells that aren't named, such as most elements' outer s, or in no orbital, as between the atoms. Most metals' empty p shells aren't projected on, so their neighbours' counts and shares take in part of that weight.", "These states are calculated without spin–orbit coupling, which would split Bi 6p.", "The remaining notes are on the crystal's structure and ground state.", "A non-collinear magnetic order, of which none was calculated, may be lower.", "Without spin–orbit coupling, the gap in r²SCAN of a compound of Pb, Bi or Po can be far wider than the real one, as it is in PbTe and Bi₂Te₃.", "With spin–orbit coupling a gap in r²SCAN is usually too narrow, so it needn't be nearer the real one than the gap without.", "r²SCAN can choose the wrong magnetic order, or give one to a crystal that really has none."], "structure": {"cell": {"a": 12.51, "b": 3.866, "c": 9.458, "beta": 89.98}, "sites": [["Bi", "4i", 0.2819, 0, 0.7017], ["Mg", "2a", 0, 0, 0], ["Mn", "2c", 0, 0, 0.5], ["S", "4i", 0.0732, 0, 0.2537], ["S", "4i", 0.363, 0, 0.4479], ["Cl", "4i", 0.3728, 0, 0.061]], "relaxed_in": "r²SCAN", "starting_structure": "a calculated one from the Open Quantum Materials Database"}, "values": {"filled_shells": {"Bi 6s": {"electrons_per_atom": 1.9, "centre_eV": -10.61, "lower_mark_eV": -14.3, "upper_mark_eV": -4.5}, "Bi 6p": {"electrons_per_atom": 2.2, "centre_eV": null, "lower_mark_eV": null, "upper_mark_eV": -2.0}, "Mn 3d": {"electrons_per_atom": 5.3, "centre_eV": -2.76, "lower_mark_eV": -4.2, "upper_mark_eV": -0.8}, "S 3p": {"electrons_per_atom": 4.8, "centre_eV": -3.03, "lower_mark_eV": -5.4, "upper_mark_eV": -1.2}, "Cl 3p": {"electrons_per_atom": 5.7, "centre_eV": -3.35, "lower_mark_eV": -4.8, "upper_mark_eV": -2.3}}, "shares_within_0.3_eV_of_the_valence_band_top_percent": {"S 3p": 58, "Mn 3d": 32, "Bi 6p": 2, "Cl 3p": 2, "Bi 6s": 1, "the rest": 4}, "shares_within_0.3_eV_of_the_conduction_band_bottom_percent": {"Bi 6p": 57, "S 3p": 15, "Mn 3d": 10, "Cl 3p": 3, "Bi 6s": 2, "the rest": 14}, "shares_of_the_highest_filled_state_percent": {"S 3p": 62, "Mn 3d": 31, "Cl 3p": 2, "Bi 6s": 1, "Bi 6p": 1, "the rest": 3}, "shares_of_the_lowest_empty_state_percent": {"Bi 6p": 65, "S 3p": 8, "Mn 3d": 4, "Cl 3p": 2, "Bi 6s": 1, "the rest": 19}}, "ground_state": {"method": "r²SCAN", "program": "our DFT code", "energy_above_hull_meV_per_atom": 4, "magnetic_order": "antiferromagnetic"}, "notes_on_the_results": {"notes": ["Part of Bi 6p lies far down, among the s bands, which pull its lower mark down to −12.8 eV, and can pull its centre too, which comes out at −4.73 eV, so neither is given as a value.", "Energies are from the valence-band top, and states are counted down to −12 eV, or −17 for Bi 6s, Bi 6p, S 3p and Cl 3p. A shell may have gaps between its marks, so its centre is a mean and needn't be a level. Weight in a distant band can pull a mark far out, and the centre too."]}, "run_times": {"this_property": ["Our DFT code, r²SCAN single point with density of states (20 atoms, 48 k-points, 432-point k-mesh for the density of states, spin-polarised): 89 s on 16 vCPUs (Intel Xeon)."]}}